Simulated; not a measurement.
{"formula": "Sr8Ca2Mg", "space_group": "C2/m", "property": "Bader charges", "method": {"name": "r²SCAN, with Bader's analysis of the density", "program": "our DFT code", "known_error": "In our tests on over 100 crystals, our DFT code's and VASP's mean charges of an element differed by 0.01 e in the median, and by about 0.3 e at most, in perchlorates, where our DFT code's match a calculation with all the electrons."}, "notes": ["Sites are numbered by element in the order of the structure's list, and are given only where an element's atoms differ by 0.05 e or more.", "A range is over the atoms of one site, which the magnetic order or its distortion makes unlike.", "A Bader charge is not an oxidation state: in a salt it's usually smaller, and in an alloy it also counts how the atoms share the space.", "Our own script averages the atoms' charges, and gives any maximum of the density on a bond between two like atoms of a non-metal or metalloid to those atoms.", "Electrons between the atoms, as in an electride, count as an atom's unless the density has a maximum there."], "caution": "The crystal's structure or ground state is in some doubt; see the notes after the results.", "values": {"mean_charges_e": {"Sr": 0.51, "Ca": -0.76, "Mg": -1.88}, "charges_of_unlike_sites_e": {"Sr1": 0.5, "Sr2": {"from": 0.24, "to": 0.36}, "Sr3": 0.76, "Sr4": {"from": 0.43, "to": 0.5}, "Ca": {"from": -0.89, "to": -0.62}}, "mean_basin_volumes_Å3": {"Sr": 43.1, "Ca": 64.3, "Mg": 69.0}, "electrons_outside_the_atoms_per_formula_unit": 0.66}, "structure": {"cell": {"a": 23.356, "b": 4.406, "c": 11.081, "beta": 102.18}, "sites": [["Sr", "4i", 0.0969, 0, 0.4768], ["Sr", "4i", 0.186, 0, 0.8918], ["Sr", "4i", 0.3761, 0, 0.8419], ["Sr", "4i", 0.4619, 0, 0.2401], ["Ca", "4i", 0.2598, 0, 0.3622], ["Mg", "2a", 0, 0, 0]], "relaxed_in": "r²SCAN", "starting_structure": "a calculated one from the Alexandria database"}, "ground_state": {"method": "r²SCAN", "program": "our DFT code", "energy_above_hull_meV_per_atom": 24, "magnetic_order": "ferromagnetic", "kind_of_order_is_decided_in_this_method": false}, "notes_on_the_results": {"notes": ["The density has maxima away from the nuclei, whose 0.66 electrons per formula unit belong to no atom.", "The basins leave out 3% of the cell, where the density is under 0.001 electrons per bohr³ or belongs to no atom.", "The remaining notes are on the crystal's structure and ground state.", "The crystal's relaxation moved far from the starting structure.", "The magnetic order is undecided, since a rougher run with opposed spins, which are slight within the atomic spheres, ended near or below parallel spins and wasn't followed up. DFT often gives a metal weak moments that the real one lacks, so this one's may not be real.", "In its magnetic order, a distortion shifts atoms by up to 0.02 Å, which is averaged out in the structure that is given."]}, "run_times": {"this_property": ["Our DFT code, r²SCAN single point with Bader charges (11 atoms, 192 k-points, spin-polarised): 18 min on 16 vCPUs (AMD EPYC)."]}}